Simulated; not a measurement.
{"formula": "AgZnRuF6", "space_group": "P-31c", "property": "band gap", "method": {"name": "HSE06, without phonons or spin–orbit coupling", "program": "dft", "known_error": "In our one test on a magnet of a 4d or 5d metal HSE06's gap was about 2 eV wider than the measured one, and in 44 magnetic insulators of 3d metals it missed by 0.7 eV on average."}, "notes": ["Excitations within a partly filled d shell can absorb light far below this gap.", "An atomic sphere holds only a third to three quarters of a 4d or 5d ion's spin.", "The remaining notes are on the crystal's structure and ground state.", "r²SCAN can choose the wrong magnetic order, or give one to a crystal that really has none."], "caution": "The crystal's structure or ground state is in some doubt; see the notes after the results.", "values": {"band_gap_eV": 2.67, "gap_type": "direct", "valence_top_at": "Γ", "conduction_bottom_at": "Γ", "least_direct_gap_eV": 2.67, "sizes_of_the_largest_moments_within_atomic_spheres_μB": {"Ru": 0.67}}, "structure": {"cell": {"a": 5.374, "c": 10.236}, "sites": [["Ag", "2b", 0, 0, 0], ["Zn", "2c", "1/3", "2/3", 0.25], ["Ru", "2d", "2/3", "1/3", 0.25], ["F", "12i", 0.0048, 0.3593, 0.6473]], "relaxed_in": "r²SCAN", "starting_structure": "a calculated one from the Alexandria database"}, "ground_state": {"method": "r²SCAN", "program": "dft", "energy_above_hull_meV_per_atom": 54, "band_gap_eV": 0.81, "magnetic_order": "antiferromagnetic", "kind_of_order_is_decided_in_this_method": false}, "notes_on_the_results": {"notes": ["The conduction bands are as low at A, to within 0.01 eV.", "The remaining notes are on the crystal's structure and ground state.", "The magnetic order is undecided, since the states that were compared may fill their orbitals differently.", "The ground state leaves out spin–orbit coupling, which is strong on Ru, and can change or remove the moments, and with them the order and any gap."]}, "run_times": {"this_property": ["HSE06 single point with band energies (18 atoms, 30 k-points, bands at 4 k-points, spin-polarised): 79 s on 16 vCPUs (AMD EPYC)."]}}